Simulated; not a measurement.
{"material": "amorphous SiO₂/largely crystalline HfO₂ with an oxide layer of 75% Ge and 25% Ta", "family": "dipole layers between amorphous silica and largely crystalline hafnia", "design": {"dopant": "Ta", "codopant": "Ge", "share": 75}, "added_cations_1e14_per_cm2": {"Ge": 5.44, "Ta": 1.81}, "method": "Learned potentials made this structure. NEP89 quenched the two films, and PET-MAD relaxed them, and then, with every mass set to 25 u, melted the middle of the stack at 5000 K, held it at 3200 K for 4.5 ps, cooled it to 1400 K in 9 ps and then to 100 K, and relaxed it. r²SCAN at 500 eV (PAW, Γ point, dipole correction) then relaxed it for up to 12 steps, towards 0.12 eV/Å. Atoms tagged 0 stayed where the potentials put them, and those tagged 2 moved as one body. The undoped stacks' and crystalline oxides' values were calculated beforehand in the DFT code, with the same PAW files. A threshold shift is the vacuum step of a blank, which is the same stack with a layer of HfO₂, less this stack's.", "check_against_measurements": "This method missed its check: for six elements, differences between mean shifts were 0.32 V off, where 0.25 was allowed and predicting no change gives 0.44. That supports a large change's direction, and not its size. The other quantities are unchecked. No measured shift was compared for Ge.", "limits": "There is no silicon channel, gate metal or fixed charge, and the layer was put at the interface by hand. The potentials have no explicit long-range electrostatics. PET-MAD's energies favour large dipoles more than r²SCAN's do, so it probably exaggerates differences between layers. The slab's free faces can set its gap. The melt's height is fixed by an assumed volume for each oxide, which the added thickness mostly repeats.", "note": "This is one small glass. Its step scatters from glass to glass by 0.6 to 1.2 V, depending on the layer, so only the mean of many is a prediction. A state's shares are as the DFT code divides it among the atoms, and another division would give other shares.", "zero_of_the_shifts": "The blank only adds HfO₂ to HfO₂, which should shift nothing, yet its vacuum step lies 0.26 ± 0.05 V from that of the stack with no layer, for an unknown cause. So the zero of these shifts is unsure by about that much, and those from the blank were mostly more negative than the measured ones. This layer's mean shift is negative from the blank and positive from the stack with no layer, so the calculation doesn't show which way it moves a threshold.", "threshold_shift_of_all_cells_V": {"mean": -0.209, "standard_error": 0.072, "cells": 126, "mean_from_the_stack_with_no_layer": 0.06}, "r2SCAN": {"vacuum_step_hafnia_less_silica_eV": -2.5, "slab_gap_eV": 3.459, "highest_filled_state_shares": {"O": 0.96, "Si": 0.03, "Hf": 0.0, "Ge": 0.01, "Ta": 0.0}, "lowest_empty_state_shares": {"O": 0.44, "Si": 0.0, "Hf": 0.23, "Ge": 0.16, "Ta": 0.17}, "threshold_shift_V": 1.732, "largest_force_left_eV_per_angstrom": 0.09, "dopants": {"Ge": {"effective_coordination_number": 4.23, "oxygen_bond_angstrom": 1.784, "share_of_its_oxygens_on_Si": 0.32, "share_of_its_oxygens_on_Hf": 0.5}, "Ta": {"effective_coordination_number": 5.67, "oxygen_bond_angstrom": 1.986, "share_of_its_oxygens_on_Si": 0.0, "share_of_its_oxygens_on_Hf": 0.92}}, "Si_O_Si_bridges": 42, "oxygens_on_one_Si": 12, "O_O_bonds": 0}, "structure_from_the_learned_potentials": {"cell_angstrom": [10.5, 10.5, 29.0], "elements": "O Si Si O O Si Si O O Si O O O O O O Si Si O O O O O Si O O O O O Si O O Si Si Si O O O O O Si O Si O O Si O Si O O O O O O Si Si Si O Si O Si O O O O O Si Si Si O O O O O Hf O O O O O Hf O Hf O Hf O O O O Hf O O O O O Hf O Hf Hf O Hf O O Hf Hf O O O O Hf O O Hf O O Hf Hf O Hf Hf O Hf Hf O O O Hf O O O O Hf O Hf O O Hf Hf O O O O O O Ge O O Ta Ta O O O O O O O O O O Ge O O Ge Ge O O Ge Ge O", "tags": "1000100101101101111100110000111110100111001011001001100111001011001001112222122121212212112222211222212112121122122112121111112121122112221111111111111111111111111111111", "positions_angstrom": [[1.88, 4.874, 12.947], [0.858, 0.258, 6.424], [0.683, 7.931, 6.076], [0.767, 7.976, 7.706], [8.628, 2.963, 12.956], [5.648, 7.048, 6.331], [1.409, 3.101, 6.489], [4.704, 6.81, 12.606], [6.904, 7.275, 5.278], [1.39, 4.646, 11.414], [10.449, 9.596, 12.056], [8.52, 2.298, 7.952], [3.635, 2.047, 13.244], [7.619, 0.788, 14.384], [2.857, 6.079, 7.796], [2.6, 0.158, 11.638], [4.043, 7.917, 13.643], [7.601, 2.38, 14.075], [9.134, 7.57, 11.054], [1.884, 8.728, 10.003], [10.346, 3.455, 6.231], [1.143, 9.414, 5.542], [6.733, 4.78, 17.513], [9.336, 9.18, 10.946], [4.306, 6.373, 5.675], [8.108, 4.556, 6.73], [7.948, 8.412, 7.363], [8.141, 2.042, 5.478], [7.983, 10.043, 11.213], [7.742, 2.666, 9.301], [7.86, 5.195, 11.585], [3.668, 4.08, 9.12], [5.045, 7.272, 11.085], [8.178, 8.204, 5.742], [6.62, 0.101, 10.532], [1.36, 10.481, 7.947], [1.685, 6.778, 5.548], [1.994, 5.739, 10.364], [6.302, 9.545, 9.331], [2.735, 8.43, 12.754], [8.206, 0.493, 6.032], [6.148, 6.028, 7.479], [8.895, 3.945, 11.699], [6.993, 0.261, 7.127], [3.38, 7.411, 15.01], [2.82, 9.11, 11.281], [1.627, 2.932, 8.076], [8.802, 3.104, 6.555], [9.963, 9.526, 9.492], [5.395, 8.51, 7.06], [6.852, 3.969, 8.981], [8.847, 2.977, 10.413], [4.507, 6.321, 9.913], [9.749, 0.4, 6.546], [2.838, 5.842, 6.202], [2.633, 2.887, 9.412], [7.98, 6.515, 10.637], [6.625, 7.346, 10.858], [6.639, 9.308, 7.795], [1.596, 1.596, 5.856], [0.934, 4.647, 14.272], [2.412, 4.269, 5.916], [4.319, 8.698, 10.808], [6.797, 1.501, 9.783], [9.667, 7.594, 5.553], [8.064, 9.692, 5.037], [3.229, 5.613, 9.29], [0.899, 9.18, 8.797], [7.376, 5.182, 8.047], [8.253, 6.088, 9.079], [10.302, 4.704, 11.555], [3.657, 1.729, 9.934], [4.645, 6.57, 22.151], [4.315, 8.32, 23.962], [3.166, 10.07, 23.536], [7.123, 4.82, 23.916], [5.899, 4.543, 20.282], [9.568, 8.323, 23.959], [7.166, 10.074, 21.957], [8.632, 6.946, 18.806], [0.502, 1.321, 22.43], [5.321, 6.517, 18.596], [5.759, 4.82, 22.438], [2.95, 1.358, 19.412], [3.169, 3.07, 23.534], [1.871, 4.826, 23.912], [0.588, 10.378, 14.682], [7.172, 6.564, 21.955], [0.708, 7.588, 14.207], [6.887, 10.328, 19.858], [4.642, 3.07, 22.143], [4.641, 10.073, 22.152], [9.893, 6.574, 22.147], [1.87, 1.321, 23.902], [9.567, 4.826, 23.963], [1.97, 9.893, 19.686], [3.112, 4.621, 19.072], [8.422, 6.571, 23.54], [5.757, 1.323, 22.441], [9.565, 1.316, 23.958], [8.42, 3.072, 23.545], [2.461, 1.683, 16.559], [1.917, 3.074, 21.95], [9.945, 5.086, 18.785], [4.73, 4.498, 17.587], [7.172, 3.071, 21.958], [1.677, 5.215, 15.606], [9.893, 3.075, 22.154], [6.048, 1.593, 20.422], [0.779, 1.552, 15.623], [9.886, 10.071, 22.141], [7.126, 8.32, 23.908], [6.957, 6.33, 19.729], [1.917, 10.068, 21.949], [1.921, 6.57, 21.95], [2.163, 6.637, 19.7], [2.02, 3.106, 19.828], [4.311, 1.325, 23.962], [1.795, 7.052, 16.133], [3.169, 6.57, 23.537], [0.832, 8.257, 20.281], [4.037, 1.055, 17.6], [9.346, 8.612, 17.82], [5.0, 2.712, 18.191], [0.32, 3.065, 18.74], [0.59, 1.141, 20.313], [0.508, 4.825, 22.435], [0.856, 4.932, 20.367], [1.874, 8.323, 23.907], [5.115, 0.965, 15.676], [3.089, 9.694, 17.912], [8.42, 10.07, 23.538], [7.123, 1.325, 23.917], [6.505, 9.807, 15.27], [3.125, 7.09, 17.716], [4.313, 4.816, 23.957], [0.506, 8.324, 22.432], [5.755, 8.322, 22.438], [5.45, 10.258, 18.528], [8.163, 1.991, 19.293], [5.388, 8.627, 16.623], [7.966, 9.291, 16.678], [8.724, 10.072, 19.241], [7.836, 3.169, 15.469], [7.101, 3.172, 20.123], [0.693, 3.064, 14.44], [0.431, 10.055, 18.226], [9.876, 1.234, 18.742], [4.606, 8.347, 18.255], [6.254, 8.344, 20.143], [9.948, 5.336, 14.19], [5.265, 8.976, 13.955], [7.823, 6.265, 15.388], [8.807, 8.441, 14.054], [1.759, 3.201, 10.755], [9.773, 1.502, 16.917], [6.109, 2.81, 13.588], [8.3, 4.594, 19.925], [9.487, 4.629, 16.978], [9.402, 6.912, 14.806], [10.185, 7.528, 16.354], [0.815, 6.472, 18.255], [3.932, 1.261, 11.652], [7.931, 4.724, 16.221], [4.427, 3.762, 15.721], [3.38, 8.323, 19.991], [10.464, 9.104, 13.715], [4.745, 2.426, 14.603], [5.495, 0.444, 11.655]]}, "structure_after_r2SCAN": {"cell_angstrom": [10.5, 10.5, 29.0], "elements": "O Si Si O O Si Si O O Si O O O O O O Si Si O O O O O Si O O O O O Si O O Si Si Si O O O O O Si O Si O O Si O Si O O O O O O Si Si Si O Si O Si O O O O O Si Si Si O O O O O Hf O O O O O Hf O Hf O Hf O O O O Hf O O O O O Hf O Hf Hf O Hf O O Hf Hf O O O O Hf O O Hf O O Hf Hf O Hf Hf O Hf Hf O O O Hf O O O O Hf O Hf O O Hf Hf O O O O O O Ge O O Ta Ta O O O O O O O O O O Ge O O Ge Ge O O Ge Ge O", "tags": "1000100101101101111100110000111110100111001011001001100111001011001001112222122121212212112222211222212112121122122112121111112121122112221111111111111111111111111111111", "positions_angstrom": [[1.907, 4.796, 12.891], [0.858, 0.258, 6.424], [0.683, 7.931, 6.076], [0.767, 7.976, 7.706], [8.658, 2.964, 12.972], [5.648, 7.048, 6.331], [1.409, 3.101, 6.489], [4.676, 6.704, 12.532], [6.904, 7.275, 5.278], [1.442, 4.568, 11.355], [10.456, 9.623, 12.011], [8.52, 2.298, 7.952], [3.597, 2.018, 13.125], [7.63, 0.728, 14.274], [2.857, 6.079, 7.796], [2.602, 0.098, 11.569], [4.027, 7.811, 13.56], [7.573, 2.32, 13.982], [9.153, 7.584, 11.03], [1.862, 8.666, 9.988], [10.346, 3.455, 6.231], [1.143, 9.414, 5.542], [6.706, 4.877, 17.392], [9.334, 9.197, 10.908], [4.306, 6.373, 5.675], [8.108, 4.556, 6.73], [7.948, 8.412, 7.363], [8.141, 2.042, 5.478], [7.988, 10.059, 11.195], [7.715, 2.65, 9.289], [7.934, 5.206, 11.602], [3.716, 4.023, 9.055], [5.061, 7.207, 11.036], [8.178, 8.204, 5.742], [6.618, 0.089, 10.507], [1.36, 10.481, 7.947], [1.685, 6.778, 5.548], [2.056, 5.667, 10.33], [6.311, 9.51, 9.334], [2.721, 8.376, 12.707], [8.206, 0.493, 6.032], [6.148, 6.028, 7.479], [8.921, 3.916, 11.686], [6.993, 0.261, 7.127], [3.372, 7.268, 14.914], [2.822, 9.046, 11.234], [1.627, 2.932, 8.076], [8.802, 3.104, 6.555], [9.956, 9.546, 9.461], [5.395, 8.51, 7.06], [6.852, 3.969, 8.981], [8.787, 2.916, 10.44], [4.574, 6.249, 9.856], [9.749, 0.4, 6.546], [2.838, 5.842, 6.202], [2.678, 2.834, 9.354], [8.01, 6.511, 10.63], [6.644, 7.318, 10.872], [6.639, 9.308, 7.795], [1.596, 1.596, 5.856], [0.926, 4.517, 14.168], [2.412, 4.269, 5.916], [4.315, 8.622, 10.765], [6.75, 1.487, 9.748], [9.667, 7.594, 5.553], [8.064, 9.692, 5.037], [3.281, 5.555, 9.248], [0.899, 9.18, 8.797], [7.376, 5.182, 8.047], [8.268, 6.076, 9.077], [10.35, 4.606, 11.448], [3.692, 1.65, 9.838], [4.63, 6.501, 21.891], [4.3, 8.25, 23.702], [3.151, 10.0, 23.276], [7.109, 4.751, 23.656], [5.852, 4.463, 20.031], [9.553, 8.253, 23.699], [7.151, 10.004, 21.696], [8.611, 6.868, 18.6], [0.488, 1.251, 22.17], [5.164, 6.444, 18.437], [5.744, 4.75, 22.177], [2.966, 1.314, 19.229], [3.154, 3.0, 23.274], [1.856, 4.756, 23.652], [0.683, 10.138, 14.678], [7.157, 6.495, 21.694], [0.689, 7.426, 14.027], [6.894, 10.26, 19.601], [4.627, 3.001, 21.883], [4.626, 10.003, 21.891], [9.879, 6.504, 21.886], [1.855, 1.251, 23.642], [9.552, 4.756, 23.702], [1.962, 9.868, 19.442], [3.052, 4.545, 18.787], [8.407, 6.501, 23.279], [5.742, 1.253, 22.181], [9.55, 1.246, 23.698], [8.406, 3.002, 23.284], [2.444, 1.688, 16.453], [1.902, 3.005, 21.69], [9.897, 5.019, 18.565], [4.689, 4.457, 17.401], [7.158, 3.001, 21.698], [1.634, 5.082, 15.522], [9.878, 3.005, 21.894], [6.035, 1.511, 20.172], [0.834, 1.417, 15.438], [9.872, 10.001, 21.881], [7.111, 8.25, 23.648], [6.9, 6.233, 19.425], [1.902, 9.998, 21.689], [1.906, 6.5, 21.689], [2.13, 6.61, 19.459], [1.973, 3.037, 19.567], [4.296, 1.255, 23.702], [1.719, 6.947, 15.955], [3.154, 6.5, 23.277], [0.791, 8.206, 20.011], [4.068, 1.036, 17.405], [9.367, 8.526, 17.639], [5.057, 2.685, 17.997], [0.267, 3.006, 18.506], [0.574, 1.094, 20.053], [0.493, 4.755, 22.175], [0.837, 4.872, 20.116], [1.859, 8.253, 23.646], [5.098, 0.909, 15.5], [3.091, 9.687, 17.697], [8.406, 10.0, 23.278], [7.108, 1.255, 23.657], [6.523, 9.717, 15.103], [3.024, 7.122, 17.545], [4.299, 4.746, 23.697], [0.492, 8.254, 22.171], [5.74, 8.252, 22.178], [5.445, 10.214, 18.292], [8.12, 1.918, 19.005], [5.422, 8.513, 16.46], [7.962, 9.218, 16.541], [8.747, 10.014, 19.034], [7.592, 3.085, 15.423], [7.052, 3.09, 19.851], [0.697, 2.926, 14.266], [0.434, 10.013, 17.968], [9.845, 1.178, 18.474], [4.571, 8.306, 18.059], [6.235, 8.276, 19.858], [9.935, 5.196, 14.058], [5.242, 8.884, 13.845], [7.752, 6.157, 15.134], [8.81, 8.353, 13.897], [1.854, 3.124, 10.734], [9.77, 1.454, 16.653], [6.109, 2.709, 13.384], [8.259, 4.508, 19.694], [9.42, 4.559, 16.768], [9.35, 6.783, 14.601], [10.099, 7.413, 16.147], [0.758, 6.42, 18.027], [3.92, 1.206, 11.558], [7.85, 4.673, 16.054], [4.437, 3.72, 15.536], [3.345, 8.306, 19.808], [10.493, 8.982, 13.605], [4.751, 2.385, 14.426], [5.477, 0.386, 11.626]]}, "run_times": ["melt and quench of 2 cells with the learned potential PET-MAD, 64 runs (169 atoms): 2,138 to 6,758 s each on 4 vCPUs (AMD EPYC, Intel Xeon).", "r²SCAN relaxation, 127 runs (169 atoms): 109 to 902 s each on 16 vCPUs (AMD EPYC, Intel Xeon).", "HSE06 single point, 4 runs (169 atoms): 449 to 876 s each on 16 vCPUs (AMD EPYC, Intel Xeon)."]}